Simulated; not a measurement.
{"formula": "AgCdInS3", "space_group": "Cm", "property": "electronic permittivity and Born charges", "method": {"name": "HSE06 perturbation theory, with the ions held, on the structure from r²SCAN+rVV10", "program": "dft", "known_error": "In our tests of HSE06 on 19 crystals without moments, the electronic permittivity was typically 2% from the measured one, and at worst 35% too low."}, "notes": ["The indices and the reflectance, at normal incidence, hold well below the gap and above the vibrations, and the polarisability is by Clausius and Mossotti's relation. A single permittivity is a mean over directions, and the single index and the reflectance follow from the mean electronic permittivity. The principal indices are listed lowest first, and the birefringence is their spread.", "Tensors have x along a and y in the plane of a and b, and a Born tensor is that of the atom at its site's listed position, with a row for each direction of the field. An element's sites are numbered in the structure's order.", "The structure's stability wasn't tested in HSE06.", "The remaining notes are on the crystal's structure and ground state.", "r²SCAN+rVV10 puts Cu's and Ag's filled d levels too high, so such a compound's gap is typically 0.6 to 1.1 eV too narrow, and can close."], "caution": "Some of these results are doubtful; see the notes after them.", "structure": {"cell": {"a": 13.647, "b": 4.076, "c": 5.87, "beta": 115.59}, "sites": [["Ag", "2a", 0, 0, 0], ["Cd", "2a", 0.3358, 0, 0.3373], ["In", "2a", 0.6627, 0, 0.6511], ["S", "2a", 0.167, 0, 0.9073], ["S", "2a", 0.5004, 0, 0.2547], ["S", "2a", 0.829, 0, 0.5848]], "relaxed_in": "r²SCAN+rVV10", "starting_structure": "a calculated one, made by putting other elements into a structure from the Materials Project or the Crystallography Open Database and relaxing it with the learned potential PET-OMat"}, "values": {"electronic_permittivity": 5.68, "refractive_index": 2.38, "principal_refractive_indices": [2.374, 2.385, 2.392], "birefringence": 0.017, "reflectance_below_the_gap": 0.167, "electronic_polarisability_Å3_per_formula_unit": 21.4, "electronic_permittivity_tensor": [[5.69, 0, -0.01], [0, 5.64, 0], [-0.01, 0, 5.72]], "born_charges_e": [{"site": "Ag", "mean": 1.1, "tensor": [[1.06, 0, -0.03], [0, 1.09, 0], [-0.02, 0, 1.15]]}, {"site": "Cd", "mean": 2.23, "tensor": [[2.3, 0, -0.22], [0, 2.15, 0], [0.14, 0, 2.23]]}, {"site": "In", "mean": 2.85, "tensor": [[2.84, 0, 0.2], [0, 3.07, 0], [0.01, 0, 2.64]]}, {"site": "S1", "mean": -2.17, "tensor": [[-1.52, 0, -0.03], [0, -2.67, 0], [-0.09, 0, -2.33]]}, {"site": "S2", "mean": -1.92, "tensor": [[-2.28, 0, -0.28], [0, -1.52, 0], [-0.32, 0, -1.95]]}, {"site": "S3", "mean": -2.09, "tensor": [[-2.4, 0, 0.37], [0, -2.12, 0], [0.27, 0, -1.75]]}]}, "ground_state": {"method": "r²SCAN+rVV10", "program": "dft", "energy_above_hull_meV_per_atom": 20, "magnetic_order": "none"}, "notes_on_the_results": {"notes": ["Where the gap without exact exchange is narrow or closed, as it is here, HSE06's electronic permittivity can be far off."]}, "run_times": {"this_property": ["HSE06 single point (6 atoms, 60 k-points): 17 s on 16 vCPUs (AMD EPYC).", "HSE06 DFPT permittivity and Born charges with their ground state (6 atoms, 60 k-points): 97 min on 16 vCPUs (AMD EPYC).", "HSE06 DFPT permittivity and Born charges with their ground state (6 atoms, 243 k-points, 1,008-point k-mesh for the field's response in a reduced basis, 1,792-point k-mesh for the sum of the electric susceptibility, 12-point k-mesh for the exact exchange in that response): 27 min on 32 vCPUs (Intel Xeon).", "Together these used 40 vCPU-hours."]}}